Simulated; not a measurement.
{"formula": "Ba6ZnN2", "space_group": "C2/m", "property": "plasma frequency and Fermi velocity", "method": {"name": "r²SCAN+rVV10", "program": "The DFT code and BoltzTraP2 26.3.1", "known_error": "In our tests on 28 metals, its plasma frequencies missed the measured ones by 13% in the median and were mostly too high, most of all in the magnets Fe and FeSn, at 1.7 and 2.6 times the measured."}, "notes": ["BoltzTraP2 interpolated the bands from 1671 irreducible k-points. The sums over the Fermi surface are at 300 K, without spin–orbit coupling. The plasma frequency is Drude's, unscreened. All electrons are taken to have one mean free path λ, which isn't calculated. Correlations that make electrons heavier are left out.", "These are the figures of the magnetic order that is given, and can change much with that order."], "caution": "The crystal's structure or ground state is in some doubt; see the notes after the results.", "values": {"plasma_frequency_eV": 0.66, "rms_fermi_velocity_1e5_m_per_s": 1.58, "resistivity_times_mean_free_path_1e-16_ohm_m2": 196, "lowest_plasma_frequency_eV": 0.38, "highest_plasma_frequency_eV": 0.77, "resistivity_times_mean_free_path_along_best_axis_1e-16_ohm_m2": 145, "resistivity_times_mean_free_path_along_worst_axis_1e-16_ohm_m2": 453}, "structure": {"cell": {"a": 14.369, "b": 5.38, "c": 10.174, "beta": 107.72}, "sites": [["Ba", "4i", 0.0586, 0, 0.7017], ["Ba", "4i", 0.2951, 0, 0.4301], ["Ba", "4i", 0.3451, 0, 0.8719], ["Zn", "2a", 0, 0, 0], ["N", "4i", 0.2152, 0, 0.6416]], "relaxed_in": "r²SCAN+rVV10", "starting_structure": "a calculated one from the Alexandria database"}, "ground_state": {"method": "r²SCAN+rVV10", "program": "dft", "energy_above_hull_meV_per_atom": 97, "magnetic_order": "antiferromagnetic"}, "notes_on_the_results": {"notes": ["The plasma frequency is 0.77 eV along a, 0.74 along b and 0.38 normal to the ab plane, with a root mean square of 0.66. On their own k-mesh, these sums have 0.27 states per eV and atom at the Fermi level.", "The resistivity times λ is 145 × 10⁻¹⁶ Ω m² at 2° from a, 160 along b and 453 at 2° from the normal to the ab plane, with a harmonic mean of 196.", "The remaining notes are on the crystal's structure and ground state.", "Only some starts reach its moments, and DFT often gives such a metal moments that the real one lacks, so this one's may not be real."]}, "run_times": {"this_property": ["r²SCAN+rVV10 single point with band energies, 11 runs (18 atoms, 120 k-points, spin-polarised): from 42 s (bands at 35 k-points) to 7.4 min (bands at 557 k-points) on 16 vCPUs, summing to 35 min.", "BoltzTraP2, band interpolation and Boltzmann transport, 5 runs (18 atoms, 16 bands): from 3 s (35 irreducible k-points) to 17 s (1,671 irreducible k-points) on 4 vCPUs (AMD EPYC), summing to 32 s.", "Together these used 9.4 vCPU-hours."]}}